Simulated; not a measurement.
{"formula": "Ba2Cu6As5", "space_group": "I4/mmm", "property": "optical response and colour of a metal", "method": {"name": "r²SCAN", "program": "dft", "known_error": "In our tests on 21 metals, its reflectance near 633 nm missed the measured one by 4 percentage points in the median, but by 19 to 28 in copper, TiN and AuAl₂, and in an earlier test by 38 in VN."}, "notes": ["The spectrum is that of independent particles, without local fields or spin–orbit coupling. The free electrons' damping isn't calculated, but taken as 0.1 eV. The transitions between bands are smeared by 0.1 eV, and their lifetimes, which would smooth peaks and dips, are left out.", "A reflectance is a flat surface's at normal incidence, and the colour is that of its mirror reflection in daylight. They and ε are means over polarisations. The film is free-standing and has that mean ε, and the sunlight is AM1.5G. The sphere is far smaller than the wavelength, and a value for a range is a mean over photon energy. The dip is the lowest clear local minimum from 390 to 750 nm, and its place is only rough.", "r²SCAN puts the filled d bands of Cu too high, so any transitions from them begin too low, in a true metal by some tenths of an eV.", "The lowest plasmon is taken as the first energy at which ε₁ rises through zero with an ε₂ under 2, or under 5 if that zero is sharp. The strongest peak of energy loss can lie far higher. Over 8 eV ε₁ often grazes zero, so the plasmon can be many eV wide, and another zero could have counted. Its energy hasn't been tested against measurement."], "values": {"unscreened_plasma_energy_of_free_electrons_eV": 4.1, "least_unscreened_plasma_energy_over_polarisations_eV": 2.57, "polarisation_of_plasmon_and_onset": "across c", "lowest_plasmon_eV": 13.24, "interband_onset_eV": null, "reflectance_percent": {"450 nm": 25, "550 nm": 28, "633 nm": 40, "650 nm": 42}, "permittivity_at_633_nm": {"ε1": -0.91, "ε2": 5.5}, "dip_in_reflectance": {"wavelength_nm": 500, "reflectance_percent": 22}, "interband_ε2": {"0.5 eV": 46, "0.75 eV": 28, "1 eV": 16, "1.25 eV": 16, "1.5 eV": 7.8, "2 eV": 5.3, "3 eV": 7.4, "5 eV": 8.8}, "plasmonic_quality_−ε1/ε2_at_633_nm": 0.17, "colour_CIELAB": {"L*": 61, "a*": 13, "b*": 7, "C*": 15}, "sunlight_absorbed_by_an_opaque_piece_percent": 49, "daylight_through_a_10_nm_film_percent": 63, "width_of_hyperbolic_range_eV": 0.0, "absorption_of_a_small_sphere_in_water_um2_per_um3": {"400 to 700 nm": 22, "700 to 1350 nm": 12}, "mean_interband_ε2_from_800_to_2500_nm": 20}, "structure": {"cell": {"a": 4.131, "c": 29.888}, "sites": [["Ba", "4e", 0, 0, 0.148], ["Cu", "4d", 0, 0.5, 0.25], ["Cu", "8g", 0, 0.5, 0.0464], ["As", "2a", 0, 0, 0], ["As", "4e", 0, 0, 0.293], ["As", "4e", 0, 0, 0.4118]], "relaxed_in": "r²SCAN", "starting_structure": "a calculated one, made by putting other elements into a structure from the Materials Project or the Crystallography Open Database and relaxing it with the learned potential PET-OMat"}, "ground_state": {"method": "r²SCAN", "program": "dft", "energy_above_hull_meV_per_atom": 25, "magnetic_order": "none"}, "notes_on_the_results": {"notes": ["The free electrons' plasma energy is 4.10 eV (4.7 across c and 2.6 along c). The plasmon is given for light polarised across c, where the crystal conducts best. That polarisation's ε₁ first rises through zero at 1.83 eV, but with an ε₂ of 5.6 that is too damped to count as a plasmon. The lowest zero that is sharp, or has little loss, is the plasmon at 13.24 eV.", "Up to 8 eV, the mean ε₂ of the transitions between bands has a local peak of 14 at 4.2 eV. For light polarised across c, the ε₂ of the transitions between bands is already over 1 at 0.3 eV, the lowest energy that is looked at, so no onset is given. A clear window, in which it stays under 1 just above the plasmon, is looked for only where the plasmon lies under 5 eV.", "At 633 nm, by axis, ε is 1.2 + 5.8i across c and −5.1 + 4.9i along c. Depending on the polarisation, it reflects 29% across c and 60% along c, a contrast of 31 points.", "Between 0.5 and 5 eV, a small sphere of it in water absorbs with its most prominent peak at 2.16 eV, where its cross-section for each volume is 33 μm² per μm³ and ε is −2.9 + 4.0i for the polarisation that absorbs most. By 5 eV that cross-section has risen further, to 54. The sphere's plasmon needs ε₁ near −3.5 and a small ε₂.", "From 4.39 eV to 5.47 eV, ε₁ is negative for one polarisation and positive for another, and that is the widest of several such stretches. But to count as hyperbolic it has to be larger in size than ε₂ in both, and no such range is 0.05 eV wide. Within that stretch it comes nearest at 4.97 eV, where ε is −1.7 + 9.2i across c and 1.6 + 8.4i along c."]}, "run_times": {"this_property": ["r²SCAN single point with independent-particle optics (13 atoms, 256 k-points, 128-point k-mesh for the optics, 191 bands, k·p interpolation between the k-points): 2.2 min on 4 vCPUs (Intel Xeon)."]}}